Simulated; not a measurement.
{"film": "Rh", "face": "Rh(100)", "precursor": "RhCp(CO)2", "co_reactants": ["N2H4"], "abbreviations": {"CpH": "cyclopentadiene, C5H6", "Cp": "cyclopentadienyl, C5H5"}, "about": "A calculated cycle of thermal atomic layer deposition (ALD), in growth on one face of the film itself, so it says nothing of nucleation on another material. Its values are calculated, and use a measurement only where they say so. The precursor and the process may never have been tried, and volatility wasn't calculated. * marks an adsorbed species, (g) a gas and (s) a solid. Formulas show which atoms are joined, and no multiple bonds.", "caveat": "In rev-vdW-DF2's tests of this slab with Cl, CO and an adatom, a finer k-mesh than the energies' moved an energy of adsorption by up to 0.01 eV (0.6%), a wider cell (where the site was the same) by 0.007 eV (0.4%), and more held layers by 0.02 eV (1.1%), where the percentages are of those energies' mean size.", "series": ["Thermal ALD on Rh(100) with N2H4, in which the metal's precursor changes", "Thermal ALD on Rh(100) from RhCp(CO)2, in which the co-reactant changes", "Thermal ALD from RhCp(CO)2 and N2H4, in which the film or its face changes"], "conditions": "RhCp(CO)2 at 10 Pa for 2 s, then N2H4 at 100 Pa for 10 s, each followed by 5 s in vacuum.", "method": {"slab": "The slab was cut from the crystal at rev-vdW-DF2's lattice (a = 3.811 Å), and is 7.6 Å thick, with its lowest 60% of atoms held. In rev-vdW-DF2 its surface energy is 14% above that of the lowest face that was tried, (111).", "dft": "Plane-wave PAW DFT in our DFT code. Each adsorbed fragment and each step was calculated alone on a slab about 11 to 14 Å wide. Learned potentials proposed poses and paths, and rev-vdW-DF2 gave the structures and the adsorbates' harmonic vibrations. r²SCAN+rVV10, optB88-vdW and RPBE are single points on those. optB88-vdW is close kin to rev-vdW-DF2, so their agreement shows little. RPBE has no dispersion, and can leave a molecule unbound on those structures, which acts as a false barrier to its landing, so its kinetics means little for bulky precursors.", "network": "The steps were listed by rule: the loss of each ligand, the scissions of small fragments, chosen transfers of H and of ligands, and the ways to volatile products. A step outside that list may be faster. A metal complex or silane that any of our cycles doses is taken only in the pose in which it lands, even where a step makes it on the face. Some have a form that is lower by 0.2 to about 2 eV, so such a step can be far too slow. A larger ligand breaks down only by the one or two routes that a rough search with the learned potential PET-MAD found easiest, and takes H in one order. That choice matters: for one Ru precursor, adding other cycles' carbon fragments cut the growth 7 to 600 times, and the precursor's own deposition thousands of times.", "rates": "Harmonic transition-state theory, on the adsorbates' own modes less a saddle's lowest, with those under 50 cm⁻¹ raised to that, and ideal gases with their full entropy. There's no tunnelling, and equivalent paths count once. Diffusion and a molecule's landing in its adsorbed state are assumed to have no barrier. An atom joins or leaves a solid, with no barrier, as a bare adatom. On a flat face a lone one usually lies well above the solid, so the last ligand may leave more easily at a real step or island. A metal atom can also do so with one of the face's O, as at a kink, and in a further run with one halogen. Either can give etching, which may or may not be real. Where DFT's layers of a compound film's own elements, or of Al or Zn, gather into islands, atoms also pass straight between those and the solids, which can speed etching as well as growth, though a step's values are a lone adatom's. Other atoms first have to leave theirs.", "simulation": "Our own mean-field rate equations, with 15 sites a nm² and nothing fitted to measurements, ran from the clean face for up to 100 cycles. Residues can go on building up for thousands, so even a growth that isn't marked as still changing may later fall, or stop. By-products never return, one with a metal, Si or B but no C or H leaves no faster than its vapour pressure in that functional allows (where it isn't also a reactant, and the calculated solids and 100 Pa of O2 can make it up; RPBE's is often many powers of ten above the others', and can give false etching), and the face keeps its structure. In a cycle, residues stay on top and block the face, and a solid that their chemical potentials favour is only noted. The precursor was also run by itself, on the steps that all its cycles on this face share, and once more with its metal's carbides, nitrides, oxides and phosphides free to grow and one atomic layer of the film within reach. Any carbon of its own can also become graphite, with no barrier, in a third such run, and in no other. In those three its own O, and its N except on a nitride, are crowded as its other fragments are. No other solid has a surface of its own, so the model can miss the growth of an oxide that ends a real window. The cycles ended sooner only where they repeated exactly, or were very slow to integrate. Any others are marked as still changing if their deposit varied by over 5% plus 0.005 atoms a nm² in the last 30, unless they swing. A swing's mean can depend on the time steps. Bare foreign adatoms that are under 1e-20 a site name no solid, unless the face also holds islands of them, or bare carbon chains.", "crowding": "A fragment's binding weakens as in DFT's layers of it, or of one with the same two or more atoms other than H, and steeply beyond the densest, which a small cell can make too sharp for a large ligand. Any other, and NH3, is raised by the layer's spreading pressure times its van der Waals footprint, and if it's volatile by at most its binding. Any attraction in DFT's layers is left out, unless single atoms gather into islands. A gas with a calculated vapour pressure counts as volatile above 1e-4 Pa, a sharp switch that can itself start or stop the growth. Only this cycle's own layers lend their curves, so another cycle on this face may crowd the same fragment differently. A molecule that may lie on top of the layer takes almost no room, so one that evaporates slowly can pile up past a layer. A metal complex's saddle is raised as its reactants are, and any other by the mean of its two sides. There are no hydrogen bonds between unlike species, so NH3 and H2O are hindered too much. In 5678 of our rev-vdW-DF2 calculations of a fragment or a saddle in a layer of another, made after this rule was chosen, the mean rise was 0.52 eV, and 0.80 eV by this rule, whose mean error was 0.50 eV (77% of the rises' mean size). 40% of those layers were of O, CO, Cl or F, and 75% on pure metals. A full layer can jam, since a step's products need their whole size in it, which can give a false lack of growth. Growth can be very sensitive to those sizes: making one residue 7% smaller cut one cycle's a hundredfold, and giving fragments that differ only in H their own sizes, in place of one, moved some onsets by over 200 K, in several functionals alike. The model also assumes that H crowds only H, that bare metal atoms crowd only each other, that a co-reactant's own O, N, halogen, Si, B, Al or Zn species crowd only each other (but for O beside a halide or oxide precursor), and that all the rest crowd each other. In DFT's layers those groups do crowd each other. The assumption stands in for a real layer's defects and for reactions on top of it, so the groups' amounts can add up to more than a real face holds. One further run has a single group. Where a layer was calculated in two cells, and its lone fragment binds more strongly in the wider one than in the narrower, that gain is left out, as is any smaller repulsion."}, "checks_against_measurements": ["This model missed our pass mark against published processes (70% of each outcome right, and temperatures within 50 K, better than guessing their median and 75% in order). So did an earlier version, whose cases guided its changes. It ran at its own doses, on flat faces, and is fitted to no case, but wasn't built blind to any. Growth counted, self-limited or not, at any temperature that the paper tried, unless one foreign solid stayed favoured. The figures are rev-vdW-DF2's. Its new cases are too few for a pass. Of 6 processes that grew the metal, it grew it in 3, but all of those are just old cases with one more dose. In 6 that grew an oxide or a nitride, it grew no metal, but nothing else either. For 7 precursors, its temperatures of decomposition were a mean 219 K from the published ones (42% of the absolute temperature; +162 K with its sign), or 120 K (23%; +40 K) if their carbon can become graphite, against 85 K for guessing their median. Many of the published ones are only upper bounds, and one is disputed. On the old cases, which are no test of the changes, it grew the metal in 19 of the 24 that did (RPBE in 4, and rev-vdW-DF2 in 2 if every adsorbate crowds every other), and wrongly in 3 of the 11 that didn't. It was off by 78 K (16%; +58 K) in 18 lowest reported temperatures of growth, against 47 K for guessing, and by 267 K (50%; +255 K) in 8 of decomposition, or 126 K (24%; +37 K) with graphite, against 86 K. Temperatures outside 50 to 650 °C count as those ends, and without graphite 9 of the 15 precursors didn't decompose below 650 °C. Most of the processes that grew the metal burn the ligands of Ru, Rh or Ir, and none confirms the model's growth from a chloride, or of a silicide or an aluminide.", "The model also missed our pass mark on published processes for Co, Cu, Ni, Pt, W and four nitrides, with no silicide or aluminide among them. They were listed beforehand, but the model was then changed after runs on closely related cycles, and a few weren't calculated. In rev-vdW-DF2 it grew the metal in 13 of 15 that did (7 if every adsorbate crowds every other, and 4 in RPBE), though two of those were only a Cu precursor's own decomposition. The count stayed at 13 until more of nitrogen's steps were added, which made it 14, but that came after these results had been seen, so the gain is no test. It grew the metal in just 2 of 12 more that had been set aside as poorer tests. It grew a conducting nitride in 2 of 10 that did, and only from 450 °C. Of 28 that gave an oxide, another nitride or nothing, it wrongly grew the conductor in 11 (4 with that crowding), and nothing in 14. With O₂ or O₃ as the only co-reactant, all 12 processes of Co, Cu, Ni and W really gave oxides, but it gave the metal in 7. It was off by a mean 122 K (23% of the absolute temperature; +89 K with its sign) in 11 lowest reported temperatures of growth, most of all on the nitrides, against 79 K for guessing their median. In 11 temperatures of decomposition, many only bounds and none on Cu or Ni, it was off by 264 K (51%; +264 K), or 135 K (26%; +84 K) with graphite, against 66 K. Those figures count as 650 °C the 2 that didn't grow below that, and the 7 that didn't decompose (1 with graphite).", "Against the tabulated enthalpies of 26 whole reactions of 12 precursors (halides, carbonyls and RuO₄), for each molecule of precursor, the mean absolute error was 1.57 eV (47% of the mean size) in rev-vdW-DF2, 1.59 (47%) in r²SCAN+rVV10, 1.94 (57%) in optB88-vdW and 1.76 (52%) in RPBE. Every one was too far uphill in every method, so the methods' spread doesn't show this error. VASP repeated three of them in all but RPBE, and was a further 0.05 to 0.36 eV uphill (2% to 13% of the error). In rev-vdW-DF2, 93 differences between them of over 0.3 eV (5.1 on average) were 15% off, and 95% had the right sign. So rev-vdW-DF2 missed our pass mark (0.5 eV and 15%). For 3 that burn two precursors' ligands, the mean absolute error was 5.53 eV (8.9% of the mean size) in rev-vdW-DF2, 4.46 (7.1%) in r²SCAN+rVV10, 5.67 (9.1%) in optB88-vdW and 4.88 (7.8%) in RPBE. So rev-vdW-DF2 missed our pass mark (the same).", "Against 15 barriers of small molecules on Ru, Rh, Ir and NiAl, derived from measurements (three are those of functionals that match molecular beams, one of them RPBE), the mean absolute error was 0.41 eV (46% of the mean size) in rev-vdW-DF2, 0.50 (55%) in r²SCAN+rVV10, 0.35 (39%) in optB88-vdW and 0.16 (18%) in RPBE. On average rev-vdW-DF2 put the 7 from the gas 0.56 eV (77%) too low, the 5 splittings on the surface 0.29 eV (31%) too low and the 3 recombinations 0.28 eV (22%) too high. In rev-vdW-DF2, 29 differences between them of over 0.2 eV (0.87 on average) were 58% off, and 86% had the right sign. So rev-vdW-DF2 missed our pass mark (0.2 eV and 25%, with differences under 50% off and 85% right in sign). RPBE met it. Trends between faces are barely tested. No measured case had a halogen, a precursor or a large ligand, or was on Mo or a silicide.", "Against 9 binding energies of H, O and small molecules on Ru, Rh and Ir, derived from measurements, the mean absolute error was 0.33 eV (29% of the mean size) in rev-vdW-DF2, 0.49 (43%) in r²SCAN+rVV10, 0.33 (29%) in optB88-vdW and 0.29 (25%) in RPBE. In rev-vdW-DF2, all of them were too strong. RPBE's error is mostly that of NH₃ and two alkanes, which it binds too weakly or not at all. In rev-vdW-DF2, 7 differences between them of over 0.2 eV (0.61 on average) were 25% off, and 100% had the right sign. So rev-vdW-DF2 missed our pass mark (0.2 eV and 25%, with differences under 50% off and 85% right in sign). Trends between faces are barely tested. No measured case had a halogen, a precursor or a large ligand, or was on Mo or a compound."], "this_network": {"fragments": 92, "steps": {"with a saddle": 133, "with no saddle on their lowest proposed path": 1, "with an estimated top": 1}, "layers": 18}, "how_steps_are_given": "Each functional's list is the reaction energy and the barrier (electronic, in eV), and log10 of the rate constant per second at 200, 300 and 400 °C. All are for the bare face, and count from reactants that lie apart, so crowding changes them. A rate is the constant times each reactant's coverage, and a landing's is for one site at its dose's pressure. The bonds and the prefactor are rev-vdW-DF2's, and the prefactor goes with the electronic barrier at 300 °C. The lists of fastest steps rank only scissions, chosen transfers and desorption, and not additions or most other reverse steps, which may be faster.", "cycle": {"simulation": "rev-vdW-DF2's at 400 °C", "outcome": "self-limited growth, with solid C favoured", "its last cycle's balance for each Rh atom, to two figures, without traces but with side reactions, which an endless supply of gas can make huge": "RhCp(CO)2(g) + 180000 N2H4(g) → Rh(s) + 0.086 CpH(g) + 0.13 NHNH(g) + 4.5 HCN(g) + 2 CO(g) + 360000 H2(g) + 180000 N2(g) + 100 NH3(g)", "route": "One closed route along that cycle's net flows, for one unit of Rh. Others run beside it, so its net reaction needn't be the balance.", "net": {"reaction": "RhCp(CO)2(g) + 5/2 N2H4(g) → Rh(s) + 5 HCN(g) + 2 CO(g) + 5 H2(g)", "electronic energy, and free energy at 200, 300 and 400 °C with each gas at 1 bar, in eV": {"rev-vdW-DF2": [6.66, -0.56, -1.75, -2.95], "r²SCAN+rVV10": [7.5, 0.28, -0.91, -2.11], "optB88-vdW": [6.07, -1.15, -2.34, -3.55], "RPBE": [5.82, -1.4, -2.59, -3.79]}, "agreement": "The functionals agree on the sign at 300 °C, where they differ by up to 1.68 eV, or 89% of its mean size.", "by_other_methods": {"about": "Enthalpy at 298 K, partly from measurement. The gases and the solid's free atoms are in each method, in Gaussians, with rev-vdW-DF2's vibrations. The atoms condense by their elements' measured enthalpies of sublimation (CRC Handbook, 2000), and a compound forms from its elements in rev-vdW-DF2. It has no spin–orbit coupling, whose lowering of a heavy atom would put deposition further downhill. No rate or simulation uses it. Against the tabulated enthalpies of 12 reductions of gaseous halides and oxides by H₂, the mean absolute error was 0.46 eV (20% of the mean size) in ωB97M-V, 0.55 (23%) in ωB97M(2) and 0.35 (15%) in CCSD(T). So ωB97M-V missed our pass mark (0.5 eV and 15%). On the 26 reactions by which the slabs' methods were checked, the mean absolute error was 0.72 eV (21% of the mean size) in ωB97M-V, 0.85 (25%) in ωB97M(2) and 0.32 (9.4%) in CCSD(T). On the 3 that burn ligands, the mean absolute error was 1.68 eV (2.7% of the mean size) in ωB97M-V, 1.68 (2.7%) in ωB97M(2) and 0.32 (2.1%) in CCSD(T) (on the 1 that gave a value). No scored case had Rh or Ir.", "enthalpy_at_25_°C_eV": {"CCSD(T)": 3.6, "ωB97M-V": 3.93, "ωB97M(2)": 4.16}}}, "doses": [{"dose": "RhCp(CO)2", "sum": "RhCp(CO)2(g) → Rh(s) + CHCCHC* + 2 CO(g) + 3/2 H2(g) + C*", "steps": [{"step": "RhCp(CO)2(g) → RhCp(CO)2*", "rev-vdW-DF2": [-4.12, 0.0, 3.7, 3.7, 3.7], "r²SCAN+rVV10": [-4.75, 0.0, 3.7, 3.7, 3.7], "optB88-vdW": [-3.96, 0.0, 3.7, 3.7, 3.7], "RPBE": [-1.67, 0.0, 3.7, 3.7, 3.7]}, {"step": "RhCp(CO)2* → Rh(CO)2* + (Cp)*", "rev-vdW-DF2": [-0.82, 10.1, 10.6, 11.0], "r²SCAN+rVV10": [-0.84, 0.31, 9.7, 10.3, 10.8], "optB88-vdW": [-0.89, 0.16, 11.3, 11.6, 11.9], "RPBE": [-1.09, 0.03, 12.6, 12.7, 12.8], "bonds_at_the_saddle": "Rh–C 2.49 Å", "log10_prefactor": 13.0}, {"step": "(Cp)* → CHCHCHCHCH*", "rev-vdW-DF2": [0.54, 1.02, 2.1, 3.9, 5.2], "r²SCAN+rVV10": [0.43, 1.01, 2.1, 3.9, 5.2], "optB88-vdW": [0.61, 1.06, 1.7, 3.6, 4.9], "RPBE": [0.67, 1.07, 1.6, 3.5, 4.8], "bonds_at_the_saddle": "C–C 2.03 Å", "log10_prefactor": 12.8}, {"step": "CHCHCHCHCH* → CHCHCCHCH* + H*", "rev-vdW-DF2": [-0.42, 0.14, 12.4, 12.6, 12.7], "r²SCAN+rVV10": [-0.47, 0.14, 12.5, 12.6, 12.7], "optB88-vdW": [-0.42, 0.17, 12.1, 12.3, 12.5], "RPBE": [-0.39, 0.18, 12.0, 12.2, 12.4], "bonds_at_the_saddle": "C–H 1.53 Å", "log10_prefactor": 13.8}, {"step": "CHCHCCHCH* → CHCHCCHC* + H*", "rev-vdW-DF2": [0.38, 0.99, 3.9, 5.5, 6.7], "r²SCAN+rVV10": [0.3, 0.96, 4.2, 5.8, 6.9], "optB88-vdW": [0.46, 1.07, 3.0, 4.8, 6.1], "RPBE": [0.43, 1.03, 3.4, 5.2, 6.4], "bonds_at_the_saddle": "C–H 1.59 Å", "log10_prefactor": 14.2}, {"step": "CHCHCCHC* → CHCCHC* + CH*", "rev-vdW-DF2": [-0.61, 0.96, 4.0, 5.7, 6.8], "r²SCAN+rVV10": [-0.67, 1.0, 3.6, 5.3, 6.5], "optB88-vdW": [-0.46, 1.14, 2.1, 4.1, 5.5], "RPBE": [-0.57, 1.03, 3.3, 5.1, 6.3], "bonds_at_the_saddle": "C–C 1.71 Å", "log10_prefactor": 14.1}, {"step": "Rh(CO)2* → Rh(CO)* + CO*", "rev-vdW-DF2": [0.14, 0.18, 10.3, 10.6, 10.8], "r²SCAN+rVV10": [0.11, 0.11, 11.1, 11.3, 11.4], "optB88-vdW": [0.18, 0.22, 9.9, 10.2, 10.5], "RPBE": [0.23, 0.35, 8.6, 9.2, 9.6], "bonds_at_the_saddle": "Rh–O 3.03 Å", "log10_prefactor": 12.2}, {"step": "Rh(CO)* → Rh* + CO*", "rev-vdW-DF2": [-0.11, 0.23, 10.5, 11.0, 11.3], "r²SCAN+rVV10": [-0.09, 0.24, 10.4, 10.9, 11.2], "optB88-vdW": [-0.16, 0.17, 11.1, 11.5, 11.7], "RPBE": [-0.18, 0.12, 11.7, 11.9, 12.1], "bonds_at_the_saddle": "Rh–C 2.56 Å", "log10_prefactor": 13.0}, {"step": "CO* → CO(g)", "times": "2", "rev-vdW-DF2": [2.12, 2.12, -6.1, -2.3, 0.3], "r²SCAN+rVV10": [2.33, 2.33, -8.4, -4.2, -1.3], "optB88-vdW": [2.06, 2.06, -5.5, -1.8, 0.7], "RPBE": [1.66, 1.66, -1.3, 1.7, 3.7], "log10_prefactor": 16.3}, {"step": "CH* → C* + H*", "rev-vdW-DF2": [-0.2, 0.64, 7.6, 8.6, 9.3], "r²SCAN+rVV10": [-0.31, 0.61, 8.0, 9.0, 9.6], "optB88-vdW": [-0.14, 0.74, 6.7, 7.8, 8.7], "RPBE": [-0.11, 0.73, 6.7, 7.9, 8.7], "bonds_at_the_saddle": "C–H 1.39 Å", "log10_prefactor": 14.3}, {"step": "2 H* → H2*, with no saddle by assumption", "times": "3/2", "note": "Many starts of H2* fell apart as they relaxed on the learned potential PET-MAD, so the simulation lets it split and rejoin with no saddle, beside any path that has one. DFT didn't test that.", "reaction_energy_eV": {"rev-vdW-DF2": 0.99, "r²SCAN+rVV10": 1.2, "optB88-vdW": 0.89, "RPBE": 0.8}}, {"step": "H2* → H2(g)", "times": "3/2", "rev-vdW-DF2": [0.05, 0.05, 11.3, 11.2, 11.2], "r²SCAN+rVV10": [0.08, 0.08, 11.0, 11.0, 11.0], "optB88-vdW": [0.07, 0.07, 11.1, 11.1, 11.1], "RPBE": [-0.05, 0.0, 12.4, 12.1, 11.9], "log10_prefactor": 11.7}, {"step": "Rh* → Rh(s)", "reaction_energy_eV": {"rev-vdW-DF2": -0.83, "r²SCAN+rVV10": -0.84, "optB88-vdW": -0.76, "RPBE": -0.67}}]}, {"dose": "N2H4", "sum": "CHCCHC* + 5/2 N2H4(g) + C* → 5 HCN(g) + 7/2 H2(g)", "steps": [{"step": "CHCCHC* → CHCCH* + C*", "rev-vdW-DF2": [-0.34, 0.83, 4.8, 6.3, 7.3], "r²SCAN+rVV10": [-0.46, 0.79, 5.1, 6.6, 7.6], "optB88-vdW": [-0.3, 0.9, 4.0, 5.6, 6.8], "RPBE": [-0.29, 0.9, 4.0, 5.6, 6.8], "bonds_at_the_saddle": "C–C 1.89 Å", "log10_prefactor": 13.5}, {"step": "N2H4(g) → N2H4*", "times": "5/2", "rev-vdW-DF2": [-1.68, 0.0, 5.2, 5.1, 5.1], "r²SCAN+rVV10": [-1.89, 0.0, 5.2, 5.1, 5.1], "optB88-vdW": [-1.65, 0.0, 5.2, 5.1, 5.1], "RPBE": [-0.76, 0.0, 5.2, 5.1, 5.1]}, {"step": "CHCCH* → CHC* + CH*", "rev-vdW-DF2": [-0.73, 0.86, 4.3, 5.8, 6.9], "r²SCAN+rVV10": [-0.85, 0.86, 4.3, 5.8, 6.9], "optB88-vdW": [-0.63, 0.95, 3.4, 5.1, 6.3], "RPBE": [-0.68, 0.93, 3.6, 5.2, 6.4], "bonds_at_the_saddle": "C–C 1.79 Å", "log10_prefactor": 13.4}, {"step": "N2H4* → NH2NH* + H*", "times": "5/2", "rev-vdW-DF2": [-0.39, 0.78, 6.8, 7.9, 8.7], "r²SCAN+rVV10": [-0.5, 0.8, 6.6, 7.7, 8.5], "optB88-vdW": [-0.36, 0.82, 6.4, 7.5, 8.4], "RPBE": [-0.23, 0.87, 5.8, 7.1, 8.0], "bonds_at_the_saddle": "N–H 1.52 Å", "log10_prefactor": 14.7}, {"step": "NH2NH* → NHNH* + H*", "times": "5/2", "rev-vdW-DF2": [-0.76, 0.62, 8.0, 8.9, 9.5], "r²SCAN+rVV10": [-0.84, 0.62, 8.0, 8.9, 9.5], "optB88-vdW": [-0.71, 0.68, 7.4, 8.4, 9.1], "RPBE": [-0.63, 0.73, 6.8, 7.9, 8.7], "bonds_at_the_saddle": "N–H 1.39 Å", "log10_prefactor": 14.3}, {"step": "NHNH* → 2 NH*", "times": "5/2", "rev-vdW-DF2": [-1.05, 0.84, 5.3, 6.8, 7.8], "r²SCAN+rVV10": [-1.18, 0.91, 4.7, 6.2, 7.3], "optB88-vdW": [-1.01, 0.8, 5.8, 7.1, 8.1], "RPBE": [-0.93, 0.84, 5.4, 6.8, 7.8], "bonds_at_the_saddle": "N–N 2.06 Å", "log10_prefactor": 14.2}, {"step": "CHC* → C2* + H*", "rev-vdW-DF2": [0.84, 1.5, -1.5, 1.1, 2.9], "r²SCAN+rVV10": [0.73, 1.49, -1.4, 1.2, 3.0], "optB88-vdW": [0.82, 1.49, -1.4, 1.1, 3.0], "RPBE": [0.9, 1.55, -2.1, 0.6, 2.5], "bonds_at_the_saddle": "C–H 1.63 Å", "log10_prefactor": 14.3}, {"step": "C2* → 2 C*", "rev-vdW-DF2": [-1.88, 0.79, 4.3, 5.7, 6.7], "r²SCAN+rVV10": [-2.01, 0.79, 4.3, 5.7, 6.7], "optB88-vdW": [-1.68, 0.91, 3.0, 4.6, 5.8], "RPBE": [-1.75, 0.85, 3.7, 5.2, 6.3], "bonds_at_the_saddle": "C–C 1.80 Å", "log10_prefactor": 12.7}, {"step": "CH* → C* + H*", "values": "as above"}, {"step": "NH* → H* + N*", "times": "5", "rev-vdW-DF2": [0.2, 1.38, 0.4, 2.7, 4.3], "r²SCAN+rVV10": [0.18, 1.46, -0.4, 2.0, 3.8], "optB88-vdW": [0.23, 1.43, -0.1, 2.3, 4.0], "RPBE": [0.2, 1.39, 0.3, 2.6, 4.3], "bonds_at_the_saddle": "N–H 1.49 Å", "log10_prefactor": 14.9}, {"step": "C* + N* → CN*", "times": "5", "rev-vdW-DF2": [0.56, 2.21, -10.8, -6.7, -3.8], "r²SCAN+rVV10": [0.61, 2.33, -12.1, -7.8, -4.7], "optB88-vdW": [0.42, 2.18, -10.5, -6.5, -3.6], "RPBE": [0.42, 2.14, -10.1, -6.1, -3.3], "bonds_at_the_saddle": "C–N 1.87 Å", "log10_prefactor": 12.7}, {"step": "CN* + H* → HCN*", "times": "5", "rev-vdW-DF2": [0.09, 0.72, 5.1, 6.4, 7.4], "r²SCAN+rVV10": [0.23, 0.79, 4.3, 5.8, 6.9], "optB88-vdW": [0.06, 0.73, 4.9, 6.3, 7.3], "RPBE": [0.06, 0.72, 5.1, 6.4, 7.4], "bonds_at_the_saddle": "C–H 1.50 Å", "log10_prefactor": 12.7}, {"step": "HCN* → HCN(g)", "times": "5", "rev-vdW-DF2": [2.2, 2.2, -6.0, -2.0, 0.8], "r²SCAN+rVV10": [2.47, 2.47, -8.9, -4.4, -1.2], "optB88-vdW": [2.07, 2.07, -4.7, -0.9, 1.7], "RPBE": [1.39, 1.39, 2.6, 5.1, 6.8], "log10_prefactor": 17.3}, {"step": "2 H* → H2*, with no saddle by assumption", "times": "7/2", "values": "as above"}, {"step": "H2* → H2(g)", "times": "7/2", "values": "as above"}]}]}, "competing_reactions": {"fastest_steps_of_each_reactant_and_ligand": {"RhCp(CO)2*": [{"step": "RhCp(CO)2* → RhCp(CO)* + CO*", "rev-vdW-DF2": [-0.39, 0.14, 11.5, 11.7, 11.9], "r²SCAN+rVV10": [-0.48, 0.13, 11.5, 11.8, 11.9], "optB88-vdW": [-0.39, 0.14, 11.4, 11.7, 11.9], "RPBE": [-0.35, 0.15, 11.4, 11.7, 11.9], "bonds_at_the_saddle": "Rh–C 2.53 Å", "log10_prefactor": 13.0}, {"step": "RhCp(CO)2* → Rh(CO)2* + (Cp)*", "values": "as above"}, {"step": "RhCp(CO)2* → Rh(cyclo[CCHCHCHCH])(CO)2* + H*", "rev-vdW-DF2": [-0.58, 0.5, 9.0, 9.7, 10.3], "r²SCAN+rVV10": [-0.66, 0.47, 9.2, 9.9, 10.5], "optB88-vdW": [-0.58, 0.53, 8.6, 9.4, 10.0], "RPBE": [-0.64, 0.37, 10.3, 10.8, 11.2], "bonds_at_the_saddle": "C–H 1.54 Å", "log10_prefactor": 14.1}, {"step": "RhCp(CO)2* → RhCp(CO)2(g)", "rev-vdW-DF2": [4.12, 4.12, -25.5, -17.8, -12.4], "r²SCAN+rVV10": [4.75, 4.75, -32.2, -23.3, -17.1], "optB88-vdW": [3.96, 3.96, -23.8, -16.4, -11.2], "RPBE": [1.67, 1.67, 0.6, 3.8, 6.0], "log10_prefactor": 18.4}], "N2H4*": [{"step": "N2H4* → 2 NH2*", "rev-vdW-DF2": [-1.85, 0.42, 9.9, 10.6, 11.0], "r²SCAN+rVV10": [-2.01, 0.52, 8.8, 9.7, 10.3], "optB88-vdW": [-1.88, 0.37, 10.5, 11.0, 11.4], "RPBE": [-1.78, 0.36, 10.5, 11.0, 11.4], "bonds_at_the_saddle": "N–N 1.99 Å", "log10_prefactor": 14.2}, {"step": "N2H4* → NH2NH* + H*", "values": "as above"}, {"step": "N2H4* → N2H4(g)", "rev-vdW-DF2": [1.68, 1.68, 0.0, 3.0, 5.0], "r²SCAN+rVV10": [1.89, 1.89, -2.2, 1.1, 3.4], "optB88-vdW": [1.65, 1.65, 0.3, 3.2, 5.2], "RPBE": [0.76, 0.76, 9.9, 11.1, 11.9], "log10_prefactor": 17.7}], "(Cp)*": [{"step": "(Cp)* → CHCHCHCHCH*", "values": "as above"}, {"step": "(Cp)* → cyclo[CCHCHCHCH]* + H*", "rev-vdW-DF2": [0.83, 1.32, 0.3, 2.5, 4.1], "r²SCAN+rVV10": [0.79, 1.3, 0.5, 2.7, 4.2], "optB88-vdW": [0.85, 1.41, -0.7, 1.7, 3.4], "RPBE": [0.87, 1.39, -0.4, 1.9, 3.6], "bonds_at_the_saddle": "C–H 1.68 Å", "log10_prefactor": 14.1}], "CO*": [{"step": "CO* → CO(g)", "values": "as above"}, {"step": "CO* → C* + O*", "rev-vdW-DF2": [0.24, 2.0, -8.6, -5.0, -2.5], "r²SCAN+rVV10": [0.05, 2.01, -8.7, -5.1, -2.5], "optB88-vdW": [0.37, 2.13, -10.0, -6.1, -3.4], "RPBE": [0.64, 2.31, -11.9, -7.7, -4.8], "bonds_at_the_saddle": "C–O 1.87 Å", "log10_prefactor": 12.6}]}, "the_precursor_alone": {"about": "One dose and purge of the precursor on the clean face at 400 °C, in rev-vdW-DF2's simulation.", "gases_given_off_less_taken_up_per_nm2": {"CO(g)": 6.7, "H2(g)": 5.1, "RhCp(CO)2(g)": -3.3, "CpH(g)": 0.16}, "left_on_each_nm2": {"C*": 5.0, "CCHCHC*": 1.4, "CHCCHC*": 1.3}, "one_of_its_routes": "RhCp(CO)2(g) → Rh(s) + CHCCHC* + 2 CO(g) + 3/2 H2(g) + C*", "steps": [{"step": "RhCp(CO)2(g) → RhCp(CO)2*", "values": "as above"}, {"step": "RhCp(CO)2* → RhCp(CO)* + CO*", "values": "as above"}, {"step": "RhCp(CO)* → Rh(Cp)* + CO*", "rev-vdW-DF2": [0.03, 0.08, 11.9, 12.1, 12.2], "r²SCAN+rVV10": [0.18, 0.18, 11.4, 11.7, 11.9], "optB88-vdW": [-0.09, 0.05, 12.2, 12.3, 12.4], "RPBE": [-0.85, 0.0, 12.7, 12.7, 12.8], "bonds_at_the_saddle": "Rh–O 2.84 Å", "log10_prefactor": 12.8}, {"step": "Rh(Cp)* → Rh* + (Cp)*", "rev-vdW-DF2": [-0.43, 0.63, 5.9, 6.9, 7.6], "r²SCAN+rVV10": [-0.52, 0.53, 6.9, 7.7, 8.3], "optB88-vdW": [-0.39, 0.69, 5.3, 6.4, 7.2], "RPBE": [0.15, 1.29, -1.1, 1.1, 2.7], "bonds_at_the_saddle": "Rh–C 3.10 Å", "log10_prefactor": 12.4}, {"step": "(Cp)* → CHCHCHCHCH*", "values": "as above"}, {"step": "CHCHCHCHCH* → CHCHCCHCH* + H*", "values": "as above"}, {"step": "CHCHCCHCH* → CHCHCCHC* + H*", "values": "as above"}, {"step": "CHCHCCHC* → CHCCHC* + CH*", "values": "as above"}, {"step": "CO* → CO(g)", "times": "2", "values": "as above"}, {"step": "CH* → C* + H*", "values": "as above"}, {"step": "2 H* → H2*, with no saddle by assumption", "times": "3/2", "values": "as above"}, {"step": "H2* → H2(g)", "times": "3/2", "values": "as above"}, {"step": "Rh* → Rh(s)", "values": "as above"}]}, "by_thermodynamics": {"about": "Each reactant's most favourable overall reaction by itself or with the film, whatever its rate, among the calculated solids and this network's gases, by rev-vdW-DF2's free energy at 300 °C.", "RhCp(CO)2": {"reaction": "RhCp(CO)2(g) → Rh(s) + 19/4 C(s) + CO2(g) + 5/4 CH4(g)", "electronic energy, and free energy at 200, 300 and 400 °C with each gas at 1 bar, in eV": {"rev-vdW-DF2": [-3.49, -3.92, -4.01, -4.08], "r²SCAN+rVV10": [-3.61, -4.04, -4.12, -4.2], "optB88-vdW": [-3.52, -3.95, -4.04, -4.11], "RPBE": [-2.49, -2.91, -3.0, -3.07]}, "agreement": "The functionals agree on the sign at 300 °C, where they differ by up to 1.12 eV, or 30% of its mean size."}, "N2H4": {"reaction": "N2H4(g) → 2 H2(g) + N2(g)", "electronic energy, and free energy at 200, 300 and 400 °C with each gas at 1 bar, in eV": {"rev-vdW-DF2": [-0.21, -1.88, -2.13, -2.38], "r²SCAN+rVV10": [-0.06, -1.73, -1.98, -2.23], "optB88-vdW": [-0.34, -2.0, -2.25, -2.51], "RPBE": [-0.4, -2.07, -2.32, -2.57]}, "agreement": "The functionals agree on the sign at 300 °C, where they differ by up to 0.34 eV, or 16% of its mean size."}}, "decomposition_in_the_gas": {"method": "Single points in Gaussian bases in our DFT code, on PBE0-D3(BJ) structures, for the single steps that a search with the learned potential OrbMol-v2 found likeliest. Saddles have transition-state theory's rates, and bonds that break without one a ceiling, from rejoining at every collision. The rates are for 10 Pa of the vapour in 100 Pa of N2, and are forward ones alone, so less is lost where the products rejoin. Surfaces, chains and routes of several steps aren't counted, and can be far faster. Against 5 measured rates of silanes' and aluminium alkyls' eliminations at high pressure, the rates were off by a mean factor of 18.1 in ωB97M-V, 19.8 in PBE0-D3(BJ) and 86.0 in r²SCAN-D4. As free-energy barriers, in ωB97M-V, 8 differences between them of over 0.2 eV (0.68 on average) were 29% off, and 100% had the right sign. So ωB97M-V missed our pass mark (tenfold, with differences under 50% off and 85% right in sign). No transition metal's rate was checked, nor the slowing at low pressure. These rates aren't in the simulation.", "RhCp(CO)2": {"fastest_at_400_°C": "RhCp(CO)2 → RhCp(CO) + CO", "log10 of a ceiling on the calculated channels' forward rate per second at 200, 300 and 400 °C": {"ωB97M-V": [-5.1, -1.1, 1.8], "PBE0-D3(BJ)": [-8.3, -3.7, -0.5], "r²SCAN-D4": [-9.8, -5.0, -1.6], "ωB97M(2)": [-7.9, -3.4, -0.2], "CCSD(T)": [-7.0, -2.6, 0.5]}}, "N2H4": {"fastest_at_400_°C": "N2H4 → 2 NH2", "doubts": ["The total lacks N2H4 → NHNH + H2, which has no rate but may be faster."], "log10 of a ceiling on the calculated channels' forward rate per second at 200, 300 and 400 °C": {"ωB97M-V": [-16.7, -11.6, -8.0], "PBE0-D3(BJ)": [-16.1, -11.1, -7.6], "r²SCAN-D4": [-13.5, -9.0, -5.9], "ωB97M(2)": [-16.8, -11.7, -8.1], "CCSD(T)": [-15.6, -10.7, -7.3]}}}}, "simulated_growth": {"about": "Simulated every 25 °C. Growth is the metal's atoms a nm² in the last cycle, and counts from 0.15. It's unlimited, as in chemical vapour deposition, if it's over 30 or if a dose of the precursor by itself still deposits over a quarter as much after 200 to 1,900 s of it, on the shared steps, which lack any traps or routes that this cycle's add. That deposit may then still be changing, by tenfold or more. What one reactant deposits otherwise is named at about that share, and etching is a net loss of the metal. Such rates assume an endless supply of gas. Self-limited growth needn't be saturated, since the cycle may clear the residues that stop a reactant by itself. A window is where growth is self-limited, the metal's share of the deposit is within 9 at.% of the film's, the precursor doesn't go on depositing with its residues, and no foreign solid is named. One is named only if it's favoured at the end of every dose (in unlimited growth, of the precursor's), among the elements and the incomplete set of compounds, nearly all binary, that were calculated. The face also has to hold over one atom a nm² of each of its foreign elements, even if only in whole ligands, so a solid may be favoured within a window too. Of several, the one that gains most for each of its atoms is named, though another may be more stable. Where the cycles swing, and no solid passes that test in all of them, one that passes it in over half of them is named. All four functionals put every checked deposition from a halide, a carbonyl or RuO4 too far uphill, by about half of its enthalpy's mean size, so a lack of growth, or etching, may be false even where they agree.", "doubt": "As the precursor lands, a ligand already lets go of much of its hold on the metal, so its binding includes that, and its first barriers aren't those of the whole molecule. Whether a search finds such a form is partly chance, and can make similar precursors' binding differ by over 2 eV. The precursor's carbon has no sink in the model's main runs, so any that stays shuts the face, and limits the growth by assumption. A lack of deposition by the precursor alone, or a window's upper end, is therefore no sign that it's stable. In the other limit, if its carbon can also become graphite with no barrier, which may be too easy, the precursor alone first goes on depositing at 250 °C in rev-vdW-DF2. Only bare C atoms and chains become graphite, so any other fragments can jam the face, and delay that by over 100 K. ", "rev-vdW-DF2": {"outcomes": {"50 to 375 °C": "no growth of Rh, with solid C favoured", "400 to 425 °C": "self-limited growth, with solid C favoured", "450 to 650 °C": "self-limited growth"}, "°C": [100, 150, 200, 250, 300, 350, 400], "Rh in a cycle": [0.068, 0, 0, 0.0052, 0, 0.04, 0.49], "Rh from the precursor alone, with no sink for its carbon": [0, 0, 0, 0, 0, 0, 0], "Rh from the precursor alone, if its residues can form solids, and its carbon graphite, with no barrier": [0, 0.027, 0.024, 2.4, 43, 60, 72], "still_changing_in_the_last_cycle": "100 °C", "earlier_cycles_that_did_grow_where_the_last_doesn't,_if_ten_or_more": {"100 °C": 45}, "C left in broken ligands by its first dose": [7.2, 17, 17, 17, 17, 16, 16], "at_375_°C_where_the_cycles_give_no_growth": {"left_on_each_nm2": {"C*": 7.9, "N*": 5.3, "CCHCHC*": 1.4}, "most_limiting_step": "C* + N* → CN*, in the dose and purge of N2H4. Its barrier on the bare face is 2.21 eV. Made ten times faster both ways, it raises the growth a few cycles later from 0.14 to 2, the most of 46 tried that pile up no residue. Over the last 20 of 200 more cycles the mean growth is 2 with that haste, and 0.14 without."}}, "r²SCAN+rVV10": {"outcomes": {"50 to 100 °C": "no growth of Rh, with solid C favoured", "125 °C": "self-limited growth, with solid C favoured", "150 to 375 °C": "no growth of Rh, with solid C favoured", "400 to 450 °C": "self-limited growth, with solid C favoured", "475 to 650 °C": "self-limited growth"}, "°C": [100, 150, 200, 250, 300, 350, 400], "Rh in a cycle": [0.14, 0.0098, 0, 0.0065, 0, 0.028, 0.18], "Rh from the precursor alone, with no sink for its carbon": [0.026, 0, 0, 0, 0, 0, 0], "Rh from the precursor alone, if its residues can form solids, and its carbon graphite, with no barrier": [0.015, 0.014, 0.025, 0.023, 14, 34, 40], "still_changing_in_the_last_cycle": "125 °C", "earlier_cycles_that_did_grow_where_the_last_doesn't,_if_ten_or_more": {"150 °C": 12}, "C left in broken ligands by its first dose": [7.2, 11, 16, 17, 17, 16, 16], "at_100_°C_where_the_cycles_give_no_growth": {"left_on_each_nm2": {"H*": 12, "CO*": 8.5, "NH*": 4.2, "NHNH*": 1.8}, "most_limiting_step": "CO* → CO(g), in the dose and purge of RhCp(CO)2. Its barrier on the bare face is 2.33 eV. Made ten times faster both ways, it raises the growth a few cycles later from 0.14 to 0.42, the most of 22 tried that pile up no residue. Over the last 20 of 200 more cycles the mean growth is 0.35 with that haste, and 0.15 without."}}, "optB88-vdW": {"outcomes": {"50 to 100 °C": "no growth of Rh, with solid C favoured", "125 °C": "self-limited growth, with solid C favoured", "150 to 375 °C": "no growth of Rh, with solid C favoured", "400 to 425 °C": "self-limited growth, with solid C favoured", "450 to 650 °C": "self-limited growth"}, "°C": [100, 150, 200, 250, 300, 350, 400], "Rh in a cycle": [0.059, 0.049, 0, 0, 0, 0.031, 0.41], "Rh from the precursor alone, with no sink for its carbon": [0, 0, 0, 0, 0, 0, 0], "Rh from the precursor alone, if its residues can form solids, and its carbon graphite, with no barrier": [0, 0.03, 0.14, 4.9, 40, 83, 120], "still_changing_in_the_last_cycle": "75 and 125 to 150 °C", "earlier_cycles_that_did_grow_where_the_last_doesn't,_if_ten_or_more": {"150 °C": 52}, "C left in broken ligands by its first dose": [5.3, 17, 17, 17, 17, 17, 16], "at_100_°C_where_the_cycles_give_no_growth": {"left_on_each_nm2": {"NH*": 6.5, "CCHCHCHC*": 1.7, "CHCHCCHCH*": 1.6, "N*": 0.35}, "most_limiting_step": "None was confirmed. Making (Cp)* + H* → CpH* ten times faster both ways raises the growth a few cycles later from 0.058 to 0.15, the most of 27 tried that pile up no residue, but that gain fades. Over the last 20 of 200 more cycles the mean growth is 0.046 with that haste, and 0.038 without. No other step was followed so long."}}, "RPBE": {"outcomes": {"50 to 425 °C": "no growth of Rh, with solid C favoured", "450 °C": "self-limited growth, with solid C favoured", "475 to 650 °C": "self-limited growth"}, "°C": [100, 150, 200, 250, 300, 350, 400], "Rh in a cycle": [0, 0, 0, 0, 0, 0, 0.028], "Rh from the precursor alone, with no sink for its carbon": [0, 0.0064, 0, 0, 0, 0, 0], "Rh from the precursor alone, if its residues can form solids, and its carbon graphite, with no barrier": [0.011, 0.028, 0.019, 3.8, 49, 130, 900], "C left in broken ligands by its first dose": [5.2, 11, 13, 13, 12, 12, 9.6], "at_400_°C_where_the_cycles_give_no_growth": {"left_on_each_nm2": {"C*": 6.8, "N*": 1.0}, "most_limiting_step": "C* + N* → CN*, in the dose and purge of N2H4. Its barrier on the bare face is 2.14 eV. Made ten times faster both ways, it raises the growth a few cycles later from 0.028 to 0.31, the most of 44 tried that pile up no residue. Over the last 20 of 200 more cycles the mean growth is 0.31 with that haste, and 0.028 without."}}, "rev-vdW-DF2, if every adsorbate crowds every other": {"50 to 425 °C": "no growth of Rh, with solid C favoured", "450 to 525 °C": "self-limited growth, with solid C favoured", "550 to 650 °C": "self-limited growth"}}, "one_simulated_cycle": {"about": "Cycle 13 of rev-vdW-DF2's simulation at 400 °C, on each nm². Only the largest amounts are given.", "doses": [{"dose": "RhCp(CO)2", "gases_given_off_less_taken_up": {"CO(g)": 0.97, "H2(g)": 0.68, "RhCp(CO)2(g)": -0.49, "N2(g)": 0.44, "CpH(g)": 0.042}, "left_after_its_purge": {"C*": 10, "N*": 2.7, "CHCCHC*": 0.34}}, {"dose": "N2H4", "gases_given_off_less_taken_up": {"H2(g)": 180000, "N2H4(g)": -88000, "N2(g)": 88000, "NH3(g)": 49, "HCN(g)": 2.2, "NHNH(g)": 0.062}, "left_after_its_purge": {"C*": 9.9, "N*": 3.6, "CCHCHC*": 0.19}}]}, "simulated_window_up_to_400_°C": {"rev-vdW-DF2": "none", "r²SCAN+rVV10": "none", "optB88-vdW": "none", "RPBE": "none", "agreement": "No functional has one.", "rev-vdW-DF2, if every adsorbate crowds every other": "none", "self-limited growth, without the window's other conditions": {"rev-vdW-DF2": "400 °C", "r²SCAN+rVV10": "125 and 400 °C", "optB88-vdW": "125 and 400 °C", "RPBE": "none"}}}